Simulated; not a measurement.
{"formula": "MgHgSeS", "space_group": "R3m", "property": "surface energy and band edges", "of": {"face": "(0 1 -1 5)", "terminations": ["Se, with Hg at 0.20 Å beneath it as cut", "Mg, with S at 0.49 Å beneath it as cut"]}, "method": {"name": "r²SCAN+rVV10 on a slab", "program": "dft"}, "notes": ["The cut breaks 2.6 Hg–S (2.55 Å), 2.6 Hg–Se (2.63 Å) and 2.6 Mg–S (2.49 Å) bonds per nm², for the two new faces together.", "The slab's two sides differ, so its energy and stress are their means, and any pair of numbers is in the order of the terminations.", "The slab is bare and stoichiometric. A learned potential (PET-OMat) chose its cut.", "The values leave out spin–orbit coupling.", "The remaining notes are on the crystal's structure and ground state.", "Without spin–orbit coupling, a narrow gap in r²SCAN+rVV10 of a compound of Sb, Te, Hg or Tl can be too wide as well as too narrow."], "caution": "Some of these results are doubtful; see the notes after them.", "structure": {"cell": {"a": 4.172, "c": 20.421}, "sites": [["Mg", "3a", 0, 0, 0], ["Hg", "3a", 0, 0, 0.4888], ["Se", "3a", 0, 0, 0.8739], ["S", "3a", 0, 0, 0.3639]], "relaxed_in": "r²SCAN+rVV10", "starting_structure": "a calculated one from the Alexandria database", "slab": {"atoms": 32, "thickness_A": 21.7, "surface_cell": {"a": 4.17, "b": 9.32, "gamma": 77.1}}}, "values": {"mean_surface_energy_J_per_m2": null, "ionisation_energy_eV": null, "electron_affinity_eV": null}, "ground_state": {"method": "r²SCAN+rVV10", "program": "dft", "energy_above_hull_meV_per_atom": 99, "magnetic_order": "none"}, "notes_on_the_results": {"notes": ["As cut, the slab seems to have an electric field inside, from a polar cut or from charge that passes between its sides, and it wasn't relaxed. Another termination of this face needn't have one. Such a field tilts a slab's levels, and makes its energy depend on its thickness. So its figures are unreliable, and none is given as a value."], "on_the_method": {"known_error": "None applies, since it gives no value."}}, "run_times": {"this_property": ["The learned potential PET-OMat, first guess at the structure, which DFT may not use (4 atoms): 10 s on 4 vCPUs (AMD EPYC).", "The learned potential PET-OMat, screening and relaxations of candidate slabs, 5 runs (at most 128 atoms): from 28 s (1 face) to 3.0 min (12 faces) on 16 vCPUs, summing to 5.5 min.", "r²SCAN+rVV10 relaxation in a fixed cell (28 atoms, 16 k-points, cell with vacuum, 6 steps): 1.9 min on 4 vCPUs (Intel Xeon 6975P-C).", "r²SCAN+rVV10 relaxation in a fixed cell, 3 runs (cell with vacuum): from 33 s (20 atoms, 18 k-points, 9 steps) to 71 s (40 atoms, 16 k-points, 8 steps) on 16 vCPUs (AMD EPYC), summing to 2.5 min.", "r²SCAN+rVV10 single point, 9 runs: from 10 s (4 atoms, 272 k-points) to 95 s (4 atoms, 2,002 k-points) on 4 vCPUs, summing to 6.5 min.", "r²SCAN+rVV10 single point, 20 runs: from 14 s (28 atoms, 9 k-points, cell with vacuum) to 3.7 min (56 atoms, 49 k-points, cell with vacuum) on 16 vCPUs, summing to 22 min.", "r²SCAN+rVV10 single point with band energies, 2 runs (cell with vacuum): 51 s (28 atoms, 28 k-points, bands at 26 k-points) and 64 s (40 atoms, 16 k-points, bands at 20 k-points) on 16 vCPUs (AMD EPYC).", "r²SCAN+rVV10 single point with band energies (4 atoms, 196 k-points, bands at 1 k-point): 8 s on 4 vCPUs (AMD EPYC).", "HSE06 single point with band energies (4 atoms, 196 k-points, bands at 1 k-point): 23 s on 16 vCPUs (AMD EPYC).", "HSE06 single point (28 atoms, 9 k-points, cell with vacuum): 71 s on 16 vCPUs (AMD EPYC).", "Together these used 9.4 vCPU-hours.", "These runs were for 9 cuts of its faces together."]}}